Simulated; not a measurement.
{"formula": "NiRh6Ir", "space_group": "P4/mmm", "property": "electric field gradients and quadrupole couplings", "method": {"name": "r²SCAN", "program": "our DFT code", "known_error": "These runs use our DFT code's usual PAW data, as the ground state did."}, "notes": ["The gradients are for atoms at rest. Vzz is the tensor's principal value of largest size. A coupling is the size of eQVzz/h, for the isotope's tabulated quadrupole moment Q (Stone, IAEA, INDC(NDS)-0833, 2021). A site's number counts its element's sites in the structure's order.", "Spin–orbit coupling is left out, which can move the gradients at and beside Ir. In our tests it moved some heavy elements' by next to nothing, and Bi's in Bi₂Se₃ by over half.", "The gradients are those of the magnetic state, whose order, uneven filling of the orbitals or slight distortion can give a site a gradient or an asymmetry that the structure's symmetry forbids. Where it makes a site's atoms differ, the largest is given. An NQR line leaves out the hyperfine field of that order, which would split it.", "The remaining notes are on the crystal's structure and ground state.", "r²SCAN can give a metal moments that are too large, or that the real one lacks, and can choose the wrong order."], "caution": "Some of these results are doubtful; see the notes after them.", "structure": {"cell": {"a": 3.783, "c": 7.529}, "sites": [["Ni", "1a", 0, 0, 0], ["Rh", "1c", 0.5, 0.5, 0], ["Rh", "1d", 0.5, 0.5, 0.5], ["Rh", "4i", 0, 0.5, 0.2476], ["Ir", "1b", 0, 0, 0.5]], "relaxed_in": "r²SCAN", "starting_structure": "a calculated one from the Alexandria database"}, "values": {"sites": {"Ni": {"Vzz_1e21_V_per_m2": -1.66, "asymmetry": 0.0, "isotope": "61Ni", "quadrupole_coupling_size_MHz": 6.5, "highest_NQR_line_MHz": 3.25}, "Rh1": {"Vzz_1e21_V_per_m2": 0.02}, "Rh2": {"Vzz_1e21_V_per_m2": null}, "Rh3": {"Vzz_1e21_V_per_m2": null}, "Ir": {"Vzz_1e21_V_per_m2": -1.36, "asymmetry": 0.0, "Vzz_axis": "along c", "isotope": "191Ir", "quadrupole_coupling_size_MHz": 26.8, "highest_NQR_line_MHz": 13.4}}}, "ground_state": {"method": "r²SCAN", "program": "our DFT code", "energy_above_hull_meV_per_atom": 19, "magnetic_order": "antiferromagnetic"}, "notes_on_the_results": {"notes": ["In 10²¹ V/m², Vzz comes out as +0.08 (asymmetry 0.00) at Rh2 and −0.27 (asymmetry 0.98) at Rh3. That isn't given as a value, since it changes much with the k-points.", "By Löwdin's projections in our DFT code, Ir's d orbitals hold 7.81 electrons, and dxy + dx²−y² − (dxz + dyz)/2 − dz² is +0.01, with z along the axis of Vzz. These counts move charge from anions to cations, so they compare only between sites with like neighbours, and to about 0.03 electron. A positive imbalance makes Vzz more positive, but uneven p orbitals, which aren't counted, often outweigh it.", "The gradient at Ir is less sure than the known error says.", "The gradient at Ni is less sure than the known error says. In our repeats of gradients over 0.3 × 10²¹ V/m² that passed our other checks, our DFT code's and VASP's sizes differed by over a quarter at 17 of 48 sites of Ni, against 4% of the sites of most other elements.", "At Ni and Rh1, a coarser mesh of k-points may change the gradient by up to a quarter, or by 0.04 × 10²¹ V/m² where it is small.", "At Rh1 the asymmetry comes out as 0.00. Only Vzz is given as a value, and it shows only that the gradient is near zero, since in a metal so small a one may be mostly the k-mesh's noise.", "Where the asymmetry is near 1, Vzz's sign and axis say little."]}, "run_times": {"this_property": ["Our DFT code, r²SCAN single point with electric field gradients (32 atoms, 256 k-points, spin-polarised): 5.6 min on 16 vCPUs (Intel Xeon).", "Our DFT code, r²SCAN single point with electric field gradients on a coarser k-mesh as a check (32 atoms, 128 k-points, spin-polarised): 92 s on 16 vCPUs (Intel Xeon).", "Our DFT code, r²SCAN single point (32 atoms, 196 k-points, spin-polarised): 89 s on 16 vCPUs (AMD EPYC).", "Together these used 2.3 vCPU-hours."]}}